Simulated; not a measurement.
{"formula": "Cu2Ag2Au7", "space_group": "Imm2", "property": "relaxed structure and formation energy", "method": {"name": "r²SCAN", "program": "dft", "known_error": "On alloys and other crystals with few anions or none in our tests, it missed measured formation enthalpies by 0.05 eV per atom and volumes by 1.5% on average. Its competing phases and elements may have used any of our builds. Put on one zero, their energies agreed within 0.13 meV per atom in nine of ten, but about one magnetic run in fifty ended in another state."}, "notes": ["A learned potential took the relaxation's first steps, and DFT finished it. No distortion of lower symmetry was looked for, except any that an order of spins or orbitals brings, so the crystal may be unstable against one.", "The values with spin–orbit coupling rest on a further run, with no atom moved. All the others leave it out.", "The hull is built from a list of measured and predicted phases of these elements, in the same method. Most of those were relaxed by a learned potential and then loosely by DFT, which in a few left the potential's cell as it was.", "In our tests the cohesive energies of 22 transition metals missed by 0.4 eV per atom on average, and a compound carries its elements' errors in proportion.", "The states at the Fermi level are averaged over about 0.1 eV.", "A label such as Cu1 counts that element's sites, in the structure's order.", "The formation energy is relative to fcc Cu, fcc Ag and fcc Au.", "Our list of phases has no other structure of this formula, so none was compared."], "structure": {"cell": {"a": 4.436, "b": 12.163, "c": 6.914}, "sites": [["Cu", "2a", 0, 0, 0], ["Cu", "2b", 0, 0.5, 0.1842], ["Ag", "4d", 0, 0.2046, 0.1893], ["Au", "2a", 0, 0, 0.3926], ["Au", "4d", 0, 0.1449, 0.7118], ["Au", "4d", 0, 0.3607, 0.9022], ["Au", "4d", 0, 0.3752, 0.4852]], "relaxed_in": "r²SCAN", "before_relaxation": {"source": "a calculated one from the Alexandria database", "space_group": "Imm2", "cell": {"a": 4.477, "b": 12.411, "c": 6.972}, "sites": [["Cu", "2a", 0, 0, 0], ["Cu", "2b", 0, 0.5, 0.1902], ["Ag", "4d", 0, 0.203, 0.1961], ["Au", "2a", 0, 0, 0.3983], ["Au", "4d", 0, 0.1469, 0.7146], ["Au", "4d", 0, 0.3599, 0.9108], ["Au", "4d", 0, 0.3751, 0.4901]]}}, "values": {"formation_energy_eV_per_atom": 0.024, "energy_above_hull_meV_per_atom": 84, "cohesive_energy_eV_per_atom": 3.38, "band_gap_eV": 0.0, "states_at_fermi_level_per_eV_per_atom": 0.26, "unenhanced_sommerfeld_coefficient_mJ_per_K2_per_mol_of_atoms": 0.62, "density_g_per_cm3": 15.33, "volume_Å3_per_atom": 16.95, "magnetic_order": "none", "formation_energy_with_spin_orbit_eV_per_atom": 0.026, "band_gap_with_spin_orbit_eV": 0.0, "states_at_fermi_level_with_spin_orbit_per_eV_per_atom": 0.28, "dimensions_of_bonding": 3, "is_polar": true, "nearest_neighbours_Å": {"Cu–Au": 2.58, "Ag–Au": 2.75}, "neighbours": {"Cu1": "7 Au (2 at 2.66, 4 at 2.69 and 1 at 2.71 Å), 2 Ag at 2.81 Å and 2 Cu at 3.11 Å", "Cu2": "10 Au (4 at 2.58, 4 at 2.84 and 2 at 3.00 Å) and 2 Cu at 3.11 Å [distorted cuboctahedron]", "Ag": "9 Au at 2.75 to 2.91 Å and 1 Cu at 2.81 Å", "Au1": "3 Cu (1 at 2.71 and 2 at 3.00 Å), 6 Au (4 at 2.79 and 2 at 2.82 Å) and 2 Ag at 2.86 Å", "Au2": "3 Cu (1 at 2.66 and 2 at 2.84 Å), 7 Au at 2.82 to 3.21 Å and 2 Ag at 2.88 Å", "Au3": "1 Cu at 2.58 Å, 3 Ag (1 at 2.75 and 2 at 2.78 Å) and 6 Au at 2.79 to 3.08 Å", "Au4": "3 Cu (1 at 2.58 and 2 at 2.69 Å), 3 Ag (2 at 2.80 and 1 at 2.91 Å) and 5 Au at 2.89 to 3.21 Å"}, "lowest_mixture_of_other_formulas": [{"formula": "AgAu3", "space_group": "Pm-3m", "share_of_atoms": 0.545, "formation_energy_eV_per_atom": -0.06, "structure_is_from": "the Materials Project"}, {"formula": "Cu4AgAu5", "space_group": "P4/mmm", "share_of_atoms": 0.455, "formation_energy_eV_per_atom": -0.061, "structure_is_from": "Alexandria"}], "energy_above_that_mixture_meV_per_atom": 84}, "notes_on_the_results": {"notes": ["No lower state came from starting with parallel spins."]}, "run_times": {"relaxation_and_ground_state": ["The learned potential PET-MAD, first guess at the structure, which DFT may not use (11 atoms): 10 s on 4 vCPUs (AMD EPYC).", "r²SCAN single point, 5 runs (11 atoms): from 23 s (192 k-points, light settings) to 1.7 min (480 k-points) on 4 vCPUs (Intel Xeon), summing to 4.2 min.", "r²SCAN relaxation, 2 runs (11 atoms): 13 s (192 k-points, 10 steps) and 55 s (480 k-points, 6 steps) on 16 vCPUs.", "r²SCAN single point with band energies (11 atoms, 240 k-points, bands at 193 k-points): 30 s on 16 vCPUs (Intel Xeon).", "r²SCAN single point with density of states (11 atoms, 135 k-points, 1,080-point k-mesh for the density of states): 46 s on 16 vCPUs (Intel Xeon).", "r²SCAN+SOC single point with density of states (11 atoms, 135 k-points, 1,080-point k-mesh for the density of states): 94 s on 16 vCPUs (Intel Xeon).", "Together these used 81 vCPU-minutes."]}}